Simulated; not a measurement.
{"formula": "Ba3PdAs4", "space_group": "Immm", "property": "electric field gradients and quadrupole couplings", "method": {"name": "r²SCAN+rVV10", "program": "dft", "known_error": "In our tests on 74 crystals, 83 quadrupole couplings of various elements lay typically 10% from the measured ones, and within 25% four times in five, though small ones can be far off."}, "notes": ["The gradients are for atoms at rest. Vzz is the tensor's principal value of largest size. A coupling is the size of eQVzz/h, for the isotope's tabulated quadrupole moment Q (Stone, IAEA, INDC(NDS)-0833, 2021). A site's number counts its element's sites in the structure's order."], "caution": "Some of these results are doubtful; see the notes after them.", "values": {"sites": {"Ba1": {"Vzz_1e21_V_per_m2": -7.12, "asymmetry": 0.39, "isotope": "137Ba", "quadrupole_coupling_size_MHz": 40.6, "highest_NQR_line_MHz": 20.8}, "Ba2": {"Vzz_1e21_V_per_m2": -2.69, "asymmetry": 0.1, "isotope": "137Ba", "quadrupole_coupling_size_MHz": 15.3, "highest_NQR_line_MHz": 7.69}, "Pd": {"Vzz_1e21_V_per_m2": null}, "As": {"Vzz_1e21_V_per_m2": 24.6, "asymmetry": 0.68, "Vzz_axis": "along b (towards a neighbouring As)", "isotope": "75As", "quadrupole_coupling_size_MHz": 185, "highest_NQR_line_MHz": 99.3}}}, "structure": {"cell": {"a": 5.094, "b": 5.82, "c": 16.267}, "sites": [["Ba", "2a", 0, 0, 0], ["Ba", "4j", 0.5, 0, 0.3076], ["Pd", "2c", 0.5, 0.5, 0], ["As", "8l", 0, 0.2846, 0.3839]], "relaxed_in": "r²SCAN+rVV10", "starting_structure": "a calculated one from the Alexandria database"}, "ground_state": {"method": "r²SCAN+rVV10", "program": "dft", "energy_above_hull_meV_per_atom": 67, "magnetic_order": "none"}, "notes_on_the_results": {"notes": ["In 10²¹ V/m², Vzz comes out as −4.19 (asymmetry 0.20) at Pd. That isn't given as a value, since it's what is left of large parts that cancel, on which our codes have disagreed.", "By Löwdin's projections, As's p orbital along the axis of Vzz holds 0.96 electrons, and the two across it 1.37 each on average. These counts move charge from anions to cations, so they compare only between sites with like neighbours, and to about 0.03 electron. In our tests such counts followed large changes of a gradient, but not always those of about 10%.", "At Ba1 and Ba2, a coarser mesh of k-points may change the gradient by up to a quarter, or by 0.04 × 10²¹ V/m² where it is small."]}, "run_times": {"this_property": ["r²SCAN+rVV10 single point with electric field gradients, 2 runs (8 atoms): 20 s (784 k-points) and 29 s (1,875 k-points) on 16 vCPUs (Intel Xeon).", "r²SCAN+rVV10 single point (8 atoms, 392 k-points): 13 s on 16 vCPUs (Intel Xeon).", "Together these used 17 vCPU-minutes."]}}